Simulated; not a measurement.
{"formula": "MgNH", "space_group": "P6/m", "property": "orbital make-up of the electronic states", "method": {"name": "r²SCAN, with Löwdin's projections of the states", "program": "our DFT code", "known_error": "In our tests on 61 crystals, our DFT code and VASP agreed within 0.05 eV on a centre and 1 point on a share nine times in ten, but another choice of orbitals often changes a share by 10 to 60% of itself, and typically moves a centre by 0.1 eV, or by 0.3 for an early metal's d and 0.7 for a metal's p."}, "notes": ["Our DFT code projects the states on free atoms' orbitals, made orthogonal by Löwdin's method, and our own script averages over energy, so counts and shares are approximate.", "A shell's centre is the mean energy of the middle 80% of its filled states, over all its element's atoms, and its marks are the means around their 10% and 90% points. Its count includes its share of the bonds, so a formally empty shell has one too.", "What a shell has below the lowest energy that is counted, as in the 2s bands of N, O and F, is left out, so its count can be short.", "Energies are from the valence-band top, and states are counted down to −12 eV. A shell may have gaps between its marks, so its centre is a mean and needn't be a level. Weight in a distant band can pull a mark far out, and the centre too.", "The shares of the highest filled and the lowest empty state are means over any states that are degenerate with them. Those within 0.3 eV can differ, since a flatter band nearby can outweigh that state.", "The remaining notes are on the crystal's structure and ground state.", "A real form can lie above another if it is made at high pressure or temperature. DFT can also misrank two forms, as r²SCAN puts rutile above anatase, and hcp Co above bcc.", "The gap in r²SCAN is typically 20 to 30% too narrow, by our tests."], "caution": "Some of these results are doubtful; see the notes after them.", "structure": {"cell": {"a": 11.551, "c": 3.683}, "sites": [["Mg", "6j", 0.0709, 0.4269, 0], ["Mg", "6k", 0.1342, 0.7181, 0.5], ["N", "6j", 0.1376, 0.632, 0], ["N", "6k", 0.0756, 0.3459, 0.5], ["H", "6j", 0.2377, 0.6649, 0], ["H", "6k", 0.0571, 0.2493, 0.5]], "relaxed_in": "r²SCAN", "starting_structure": "a measured one from the Crystallography Open Database"}, "values": {"filled_shells": {"N 2p": {"electrons_per_atom": 4.9, "centre_eV": -1.9, "lower_mark_eV": -4.7, "upper_mark_eV": -0.3}, "H 1s": {"electrons_per_atom": 0.3, "centre_eV": -4.46, "lower_mark_eV": -5.6, "upper_mark_eV": -3.3}}, "shares_within_0.3_eV_of_the_valence_band_top_percent": {"N 2p": 96, "the rest": 4}, "shares_within_0.3_eV_of_the_conduction_band_bottom_percent": {"H 1s": 20, "N 2p": 6, "the rest": 74}, "shares_of_the_highest_filled_state_percent": {"N 2p": 97, "the rest": 3}, "shares_of_the_lowest_empty_state_percent": {"H 1s": 19, "N 2p": 2, "the rest": 79}}, "ground_state": {"method": "r²SCAN", "program": "our DFT code", "energy_above_hull_meV_per_atom": 6, "magnetic_order": "none"}, "notes_on_the_results": {"notes": ["The rest of the states lies in shells that aren't named, such as most elements' outer s, or in no orbital, as between the atoms. At the conduction-band bottom it is so large that the named shells are a poor description. Most metals' empty p shells aren't projected on, so their neighbours' counts and shares take in part of that weight.", "The remaining notes are on the crystal's structure and ground state.", "The crystal lies 6 meV per atom above another structure of this formula, one from our own calculations in space group Pnma."]}, "run_times": {"this_property": ["Our DFT code, r²SCAN single point with density of states (36 atoms, 63 k-points, 540-point k-mesh for the density of states): 25 s on 16 vCPUs (AMD EPYC)."]}}